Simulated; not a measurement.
{"property": "core-level binding energies and their shifts (XPS)", "surface": "hydroxylated β-Ga₂O₃(010), with 5.8 terminal OH and 5.8 bridging OH per nm²", "species": "What this step leaves on the surface.", "step": "Oxidant's insertion, on hydroxylated β-Ga₂O₃(010), with 5.8 terminal OH and 5.8 bridging OH per nm²: first GaMe₃ binds at O–H and loses Me as CH₄; and in this step N₂O puts one oxygen into the grafted atom's bond to Me", "equation": "O–GaMe₂* + N₂O → O–GaMe(OMe)* + N₂", "notation": "A star marks what is bound to the surface. The atoms before a grafted atom count the surface's hydrogens that its ligands have taken, and it may be bonded to more. Me is methyl.", "molecules": ["GaMe₃, trimethylgallium (TMGa)", "N₂O, nitrous oxide"], "structure_from": "r²SCAN+rVV10 in our DFT code relaxed it, after a search with a learned potential. In that functional the step's energy is -3.38 eV, where a negative one is downhill. That doesn't show that the step occurs, and the product may have lower forms.", "series": ["Core levels after a step on several surfaces: first GaMe₃ binds at X–H and loses Me as CH₄; and in this step N₂O puts one oxygen into the grafted atom's bond to Me, changing the surface", "Core levels after a step on hydroxylated β-Ga₂O₃(010), with 5.8 terminal OH and 5.8 bridging OH per nm²: first GaL₃ binds at O–H and loses L as HL; and in this step N₂O puts one oxygen into the grafted atom's bond to L, changing the ligand L", "Core levels after a step on hydroxylated β-Ga₂O₃(010), with 5.8 terminal OH and 5.8 bridging OH per nm²: first GaMe₃ binds at O–H and loses Me as CH₄; and in this step a molecule puts one oxygen into the grafted atom's bond to Me, changing the molecule"], "slab": "The slab was cut from the bulk crystal, with 6 planes, of which the lowest 2 are held. Water was split on it, at places that were sought with the learned potential PET-MAD and ranked in r²SCAN+rVV10. Its back has the same ending, which is held too. Here its cell has 89 O, 49 Ga, 37 H and 2 C in all, on 1.37 nm², which makes 0.73 of the added species per nm². The clean face is metastable, as a rearranged form of a slab of 168 atoms lies about 0.9 eV lower in r²SCAN+rVV10.", "definition": "A binding energy is the energy that takes one electron out of that atom's core shell, with the other electrons relaxed and the nuclei held, as in the main line of an X-ray photoelectron spectrum (XPS). It counts from the clean face's vacuum level, with the substrate's own lines held where they are on the clean face, as spectra are aligned in practice. A measured spectrum counts from the sample's Fermi level, and so lies several eV lower, so it's the distances between the lines here, the substrate's included, that compare with one. A shift is this line less the other, so that a positive one is a higher binding energy. Its initial-state part is the change in the depth of the shell's Kohn–Sham level without a hole, and its final-state part is the rest, which is negative where the hole is better screened. Satellites, multiplets and vibrations are left out.", "method": "Plane-wave PAW DFT in VASP 6.6.1, in r²SCAN, HSE06 and PBEsol, all on that one structure, with a cutoff of 450 eV, real-space projectors, Gaussian smearing of 0.05 eV, the Γ point, and the Coulomb kernel cut off across the vacuum. The PAW files are O, Ga_d, H and C. Each energy is the difference of two self-consistent total energies, with and without the hole (ΔSCF). The hole is spherical and has no spin, and the rest of the core is frozen. The runs have no spin. The electron leaves the slab. Our own classical correction turns the thin slab, with a hole in every cell, into a thick solid with one hole. It treats the hole as a charge in a layered dielectric (after Komsa and Pasquarello, Phys. Rev. Lett. 110, 095505, 2013), whose permittivity is the slab's own answer to a field in r²SCAN. With a hole the bands' fillings are held, with few or no empty bands, so VASP's warnings of too few bands and of their order are expected. The energy is minimised until a step gains under 3 meV, or for at most 16 steps (twice, if those still gain over 30), in PBEsol from the ground state's orbitals, and then in each other functional from the last one's. That aims at the state which grows out of the ground state, though where the hole pulls an empty level down, electrons can drift into it. Charges are Bader's, from critic2, and count the hole's own. They're only a rough guide to a shift, since a hole makes its atom's basin swell, and the border between two atoms of one element moves easily. So a species' gain of Bader electrons overstates what the hole draws from the slab, most of all where its atom is bonded to the surface. A bond here is a distance within about 0.4 Å of the sum of two covalent radii.", "scale": "The calculation gives only differences, so each functional is made to match one measured line of each element, which no shift depends on: Ga 2p3/2 at 1116.4 eV from the Fermi level in gallium (as given by the X-Ray Data Booklet), with HSE06 made to match r²SCAN on GaMe3 gas instead; O 1s at 539.9 eV in H2O gas (as given by Ozaki et al., 2016); C 1s at 290.84 eV in CH4 gas (as given by Wang and Chong, 2025). ", "known_errors": "Our lab check was on OH, water and small molecules on oxides, half of them on TiO₂. r²SCAN missed 14 measured shifts between two lines of one element in one sample by 0.30 eV on average, or 11% of their mean size (HSE06 by 0.31 eV and PBEsol by 0.29 eV), and by 1.1 at most, and had the right sign in 14 of the 14 of 0.2 eV or more. It missed 4 distances between lines of unlike elements by 0.34 eV on average, or 0.16% (HSE06 by 0.26 eV and PBEsol by 0.53 eV), and by 0.5 at most. That met our own marks. It had no case like this one, with such a species on this sort of substrate, so these values' errors may be larger. The scale of Ga is set in a metallic crystal, and carries over to other materials less well. On such scales r²SCAN's binding energies of gases were off from measurements by -0.1 to +0.1 eV for Sn, -1.2 to -0.3 eV for Ti, -1.1 to -0.3 eV for Cr, +0.3 to +0.4 eV for Fe and +0.2 to +0.9 eV for Co (at most 0.3%), and no other element was tested. A distance between such a line and another element's has that error too, and shifts between like compounds should be surer. On the molecules by which we chose the PAW files, r²SCAN's shifts differed on average from those of all-electron PySCF, whose whole core relaxes, by 0.04 eV for Ga (2%; 4 molecules; 0.29 eV in the final-state part alone), 0.03 eV for O (2%; 8 molecules; 0.05 eV in the final-state part alone) and 0.05 eV for C (1%; 10 molecules; 0.03 eV in the final-state part alone). In tests on a few insulators and semiconductors, a line moved by 0.03 eV on average and 0.16 at most with the holes twice as far apart, at the same coverage (21 holes, in PBEsol); by 0.03 eV on average and 0.10 at most with a thicker slab (9 holes, in PBEsol); by 0.01 eV on average and 0.08 at most with a finer k-mesh (15 holes, in PBEsol); by 0.03 eV on average and 0.13 at most with a cutoff of 600 eV and exact projectors (9 holes, in r²SCAN). Between our thin slabs of one compound, the distance of the substrate's own lines from each other varies by up to about 0.4 eV (0.7 in SrTiO₃). No shift of a surface species from a free molecule was checked against measurements, and such a one also has the error of the face's vacuum level. The lines are for this coverage, and include the field of the species in the other cells. In three PBEsol tests outside metals, a quarter of the coverage moved a line by 0.14 to 0.37 eV, or 14 to 27% of the species' change to the vacuum level. A line also depends on its structure: bonds 0.02 Å shorter moved one molecule's Hf 4f by 0.22 eV.", "substrate": {"about": "Its own lines are of a hole on one atom near the clean slab's middle, which is only 6 Å under its outermost atoms, moved by their initial-state shifts to the mean of that element's atoms there.", "binding_energy_eV": {"Ga 2p3/2": {"r²SCAN": 1122.49, "HSE06": 1122.66, "PBEsol": 1122.23}, "O 1s": {"r²SCAN": 535.74, "HSE06": 535.76, "PBEsol": 535.77}}, "standard_deviation_of_those_atoms'_levels_in_r²SCAN_eV": {"Ga": 0.1, "O": 0.19}, "electronic_permittivity_in_the_slab's_middle_in_r²SCAN": 3.7, "change_of_the_vacuum_level_from_the_clean_face's_in_r²SCAN_eV": -0.37}, "lines": [{"line": "Ga 2p3/2", "atom": "Ga1", "which_is": "Ga in C2H6GaO, bonded to O and C, and to 2 O of the surface", "atoms_like_it_with_itself": 1, "bond_lengths_ang": {"O": [1.89], "C": [1.94], "surface O": [1.84, 1.96]}, "height_over_the_clean_face's_outermost_heavy_atom_ang": -0.1, "binding_energy_eV": {"r²SCAN": 1123.05, "HSE06": 1123.16, "PBEsol": 1122.83}, "shifts": [{"from": "the substrate's own line", "eV": {"r²SCAN": 0.56, "HSE06": 0.5, "PBEsol": 0.6}, "initial-state_part_in_r²SCAN_eV": 0.56, "final-state_part_in_r²SCAN_eV": 0.0}, {"from": "free GaMe3's Ga bonded to 3 C", "eV": {"r²SCAN": -0.11, "HSE06": 0.0, "PBEsol": -0.25}, "initial-state_part_in_r²SCAN_eV": 0.68, "final-state_part_in_r²SCAN_eV": -0.79}], "in_r²SCAN": {"bader_charge_without_and_with_the_hole_e": [1.68, 2.04], "species'_gain_of_bader_electrons_with_the_hole": 0.32, "correction_for_the_hole's_images_already_included_eV": 2.55}}, {"line": "O 1s", "atom": "O2", "which_is": "O in C2H6GaO, bonded to C and Ga, and to Ga of the surface", "atoms_like_it_with_itself": 1, "bond_lengths_ang": {"C": [1.44], "Ga": [1.89], "surface Ga": [2.13]}, "hydrogen_bonds": ["accepted from O, 1.82 Å from the H"], "height_over_the_clean_face's_outermost_heavy_atom_ang": -0.4, "binding_energy_eV": {"r²SCAN": 537.1, "HSE06": 537.1, "PBEsol": 537.16}, "shifts": [{"from": "the substrate's own line", "eV": {"r²SCAN": 1.36, "HSE06": 1.34, "PBEsol": 1.38}, "initial-state_part_in_r²SCAN_eV": 0.81, "final-state_part_in_r²SCAN_eV": 0.55}, {"from": "free N2O's O bonded to N", "eV": {"r²SCAN": -4.71, "HSE06": -4.58, "PBEsol": -4.66}, "initial-state_part_in_r²SCAN_eV": -2.09, "final-state_part_in_r²SCAN_eV": -2.62}], "in_r²SCAN": {"bader_charge_without_and_with_the_hole_e": [-1.22, -0.74], "species'_gain_of_bader_electrons_with_the_hole": 0.24, "correction_for_the_hole's_images_already_included_eV": 2.55}}, {"line": "C 1s", "atom": "C3", "which_is": "C in C2H6GaO, bonded to 3 H and O", "atoms_like_it_with_itself": 1, "bond_lengths_ang": {"H": [1.09, 1.09, 1.1], "O": [1.44]}, "height_over_the_clean_face's_outermost_heavy_atom_ang": 0.9, "binding_energy_eV": {"r²SCAN": 291.35, "HSE06": 291.4, "PBEsol": 291.21}, "shifts": [{"from": "free GaMe3's C bonded to 3 H and Ga", "eV": {"r²SCAN": 1.77, "HSE06": 1.8, "PBEsol": 1.54}, "initial-state_part_in_r²SCAN_eV": 2.35, "final-state_part_in_r²SCAN_eV": -0.58}], "in_r²SCAN": {"bader_charge_without_and_with_the_hole_e": [0.45, -0.63], "species'_gain_of_bader_electrons_with_the_hole": 0.16, "correction_for_the_hole's_images_already_included_eV": 2.65}}, {"line": "C 1s", "atom": "C4", "which_is": "C in C2H6GaO, bonded to 3 H and Ga", "atoms_like_it_with_itself": 1, "bond_lengths_ang": {"H": [1.09, 1.09, 1.09], "Ga": [1.94]}, "height_over_the_clean_face's_outermost_heavy_atom_ang": 1.5, "binding_energy_eV": {"r²SCAN": 289.68, "HSE06": 289.73, "PBEsol": 289.68}, "shifts": [{"from": "free GaMe3's C bonded to 3 H and Ga", "eV": {"r²SCAN": 0.1, "HSE06": 0.13, "PBEsol": 0.01}, "initial-state_part_in_r²SCAN_eV": 1.07, "final-state_part_in_r²SCAN_eV": -0.97}], "in_r²SCAN": {"bader_charge_without_and_with_the_hole_e": [-0.43, -1.23], "species'_gain_of_bader_electrons_with_the_hole": 0.19, "correction_for_the_hole's_images_already_included_eV": 2.75}}, {"line": "O 1s", "atom": "O5", "which_is": "surface O bonded to H and Ga, and to Ga of the species", "atoms_like_it_with_itself": 1, "bond_lengths_ang": {"H": [0.97], "Ga": [1.97], "species Ga": [1.96]}, "height_over_the_clean_face's_outermost_heavy_atom_ang": -0.3, "binding_energy_eV": {"r²SCAN": 537.89, "HSE06": 537.91, "PBEsol": 537.78}, "shifts": [{"from": "the substrate's own line", "eV": {"r²SCAN": 2.15, "HSE06": 2.15, "PBEsol": 2.01}, "initial-state_part_in_r²SCAN_eV": 1.25, "final-state_part_in_r²SCAN_eV": 0.9}], "in_r²SCAN": {"bader_charge_without_and_with_the_hole_e": [-1.34, -0.82], "correction_for_the_hole's_images_already_included_eV": 2.48}}, {"line": "Ga 2p3/2", "atom": "Ga6", "which_is": "surface Ga bonded to 5 O, and to O of the species", "atoms_like_it_with_itself": 1, "bond_lengths_ang": {"O": [1.89, 1.91, 1.97, 1.98, 2.08], "species O": [2.13]}, "height_over_the_clean_face's_outermost_heavy_atom_ang": -1.8, "binding_energy_eV": {"r²SCAN": 1122.34, "HSE06": 1122.51, "PBEsol": 1122.09}, "shifts": [{"from": "the substrate's own line", "eV": {"r²SCAN": -0.15, "HSE06": -0.15, "PBEsol": -0.14}, "initial-state_part_in_r²SCAN_eV": -0.36, "final-state_part_in_r²SCAN_eV": 0.21}], "in_r²SCAN": {"bader_charge_without_and_with_the_hole_e": [2.0, 2.41], "correction_for_the_hole's_images_already_included_eV": 2.36}}, {"line": "O 1s", "atom": "O7", "which_is": "surface O bonded to 2 Ga, and to Ga of the species", "atoms_like_it_with_itself": 1, "bond_lengths_ang": {"Ga": [1.86, 1.92], "species Ga": [1.84]}, "height_over_the_clean_face's_outermost_heavy_atom_ang": -1.8, "binding_energy_eV": {"r²SCAN": 536.23, "HSE06": 536.24, "PBEsol": 536.26}, "shifts": [{"from": "the substrate's own line", "eV": {"r²SCAN": 0.49, "HSE06": 0.49, "PBEsol": 0.49}, "initial-state_part_in_r²SCAN_eV": 0.38, "final-state_part_in_r²SCAN_eV": 0.11}], "in_r²SCAN": {"bader_charge_without_and_with_the_hole_e": [-1.29, -0.78], "correction_for_the_hole's_images_already_included_eV": 2.37}}], "agreement_of_the_functionals": {"shifts_whose_sign_they_agree_on": 7, "shifts_whose_sign_they_disagree_on": 0, "other_shifts_within_0.1_eV_of_zero_in_one_or_more": 2, "their_mean_span": "0.12 eV, or 9% of the shifts' mean size"}, "clean_face's_top_atoms'_binding_energies_in_r²SCAN_eV": ["O bonded to H and Ga, 0.2 Å deep: 536.30", "O bonded to H and Ga, 0.6 Å deep: 536.90", "Ga bonded to 4 O, 1.6 Å deep: 1122.52", "O bonded to H and 2 Ga, 1.7 Å deep: 536.92", "Ga bonded to 5 O, 1.9 Å deep: 1122.60", "Ga bonded to 6 O, 3.2 Å deep: 1122.49", "O bonded to 3 Ga, 1.9 Å deep: 535.66", "O bonded to 4 Ga, 3.3 Å deep: 535.92", "Ga bonded to 4 O, 3.4 Å deep: 1122.70"], "structure": {"about": "In Å, with z along the outward normal. The atoms with lines are numbered, and the rest of the species and the slab's nearest atoms follow.", "cell_ang": [[11.595, 0.0, 0.0], [-2.913, 11.854, 0.0], [0.0, 0.0, 24.0]], "atoms": ["Ga1 0.00 0.00 0.00", "O2 -1.35 1.31 -0.23", "C3 -1.75 1.97 0.99", "C4 -0.13 -0.99 1.66", "O5 1.62 1.07 -0.20", "Ga6 -2.95 1.17 -1.63", "O7 0.08 -0.78 -1.67", "H -0.87 2.31 1.54", "H -2.35 1.31 1.61", "H -2.34 2.85 0.72", "H -0.63 -0.40 2.43", "H -0.70 -1.90 1.51", "H 0.87 -1.25 2.02", "H 1.69 1.87 0.33", "H -0.41 2.65 -1.01", "Ga 0.01 0.27 -3.20", "O -4.27 0.87 -0.32", "O -2.77 3.06 -1.77", "Ga 0.39 -2.68 -1.83", "O -4.14 1.14 -3.21", "Ga 2.73 1.17 -1.83", "O -2.68 -0.79 -1.63", "O -1.54 1.25 -3.16", "H -2.16 5.21 0.47", "H -4.84 1.63 -0.19", "H 1.45 -3.02 0.40", "H -3.20 -1.29 -0.95", "H 2.60 -1.20 -0.94", "O -4.03 4.87 0.13", "O 3.07 -0.70 -1.65", "O 1.68 -2.59 -0.43", "O 0.00 3.11 -1.77", "H -5.19 -0.26 -0.96", "O -1.17 -2.77 -3.17", "O 3.05 3.00 -1.70", "O 1.50 -2.65 -3.32", "O -1.28 5.45 0.14"]}, "run_times": ["the ground state of a slab in VASP, in PBEsol and then r²SCAN and then HSE06, with its answer to a field (177 atoms): 5,304 s on 16 vCPUs (AMD EPYC).", "a core hole of a slab in VASP, in PBEsol and then r²SCAN and then HSE06, 7 runs (177 atoms): 2,375 to 4,115 s each on 16 vCPUs (AMD EPYC, Intel Xeon)."]}